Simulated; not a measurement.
{"formula": "Cr19S30", "space_group": "P-1", "property": "magnetic ground state among collinear orders", "method": {"name": "r²SCAN", "program": "dft", "known_error": "On metals of V to Ni other than oxides and halides in our tests, it told rightly whether a magnet has a net moment or is an antiferromagnet in 82 of 96, made strong magnets' net moments 14% too large on average, and gave moments to 13 of 22 that have no magnetic order. Its competing phases and elements may have used any of our builds. Put on one zero, their energies agreed within 0.13 meV per atom in nine of ten, but about one magnetic run in fifty ended in another state."}, "notes": ["The moments are spins alone, and a site's is that within a sphere whose radius is about 0.4 of its atom's shortest bond.", "A label such as Cr1 counts that element's sites, in the structure's order.", "The polarisation is averaged over about 0.1 eV.", "Without a U, r²SCAN can turn an insulating sulfide or selenide with moments into a metal, as r²SCAN did GaV₄S₈ in our tests, though most such metals had no gap in HSE06 either.", "r²SCAN can give a metal moments that are too large, or that the real one lacks, and can choose the wrong order.", "r²SCAN's large moments on Cr made several metals' volumes over 5% too large in our tests."], "caution": "Some of these results are doubtful; see the notes after them.", "values": {"magnetic_order": "ferromagnetic", "kind_of_order_is_decided_in_this_method": false, "net_moment_μB_per_formula_unit": 54.0, "magnetisation_T": 0.73, "site_moments_μB": {"Cr1": 2.72, "Cr2": 2.66, "Cr3": 2.81, "Cr4": 2.7, "Cr5": 2.66, "Cr6": 2.69, "Cr7": 2.81, "Cr8": 2.75, "Cr9": 2.7, "Cr10": 2.68, "S1": -0.11, "S2": -0.11, "S3": -0.1, "S4": -0.1, "S5": -0.1, "S6": -0.1, "S7": -0.13, "S8": -0.12, "S9": -0.2, "S10": -0.13, "S11": -0.1, "S12": -0.09, "S13": -0.18, "S14": -0.16, "S15": -0.1}, "spin_polarisation_at_fermi_level_percent": 100, "whole_band_gap_of_the_insulating_spin_eV": 1.42, "list_of_orders": [{"order": "parallel spins", "energy_meV_per_magnetic_atom": 0}, {"order": "spins opposed in none of the Cr2–Cr7 pairs at 2.99 Å, none of the Cr10–Cr3 pairs at 3.00 Å, none of the Cr3–Cr6 pairs at 3.01 Å, none of the Cr6–Cr9 pairs at 3.38 Å, all of the Cr1–Cr2 pairs at 3.41 Å, none of the Cr6–Cr7 pairs at 4.34 Å, none of the Cr3–Cr8 pairs at 4.35 Å and all of the Cr1–Cr7 pairs at 4.42 Å", "energy_meV_per_magnetic_atom": 5.8}, {"order": "spins opposed in none of the Cr2–Cr7 pairs at 2.99 Å, all of the Cr10–Cr3 pairs at 3.00 Å, all of the Cr3–Cr6 pairs at 3.01 Å, none of the Cr6–Cr9 pairs at 3.38 Å, none of the Cr1–Cr2 pairs at 3.41 Å, none of the Cr6–Cr7 pairs at 4.34 Å, all of the Cr3–Cr8 pairs at 4.35 Å and none of the Cr1–Cr7 pairs at 4.42 Å", "energy_meV_per_magnetic_atom": 6.1}, {"order": "spins opposed in all of the Cr2–Cr7 pairs at 2.99 Å, none of the Cr10–Cr3 pairs at 3.00 Å, none of the Cr3–Cr6 pairs at 3.01 Å, none of the Cr6–Cr9 pairs at 3.38 Å, none of the Cr1–Cr2 pairs at 3.41 Å, all of the Cr6–Cr7 pairs at 4.34 Å, all of the Cr3–Cr8 pairs at 4.35 Å and all of the Cr1–Cr7 pairs at 4.42 Å", "energy_meV_per_magnetic_atom": 9.6}]}, "structure": {"cell": {"a": 8.88, "b": 10.379, "c": 10.716, "alpha": 80.77, "beta": 72.5, "gamma": 67.23}, "sites": [["Cr", "1a", 0, 0, 0], ["Cr", "2i", 0.0246, 0.3229, 0.9828], ["Cr", "2i", 0.1007, 0.1965, 0.599], ["Cr", "2i", 0.2025, 0.3982, 0.2002], ["Cr", "2i", 0.207, 0.0649, 0.1933], ["Cr", "2i", 0.2256, 0.7293, 0.1881], ["Cr", "2i", 0.2951, 0.6019, 0.8016], ["Cr", "2i", 0.3804, 0.4707, 0.414], ["Cr", "2i", 0.4015, 0.7999, 0.3959], ["Cr", "2i", 0.4215, 0.1304, 0.3817], ["S", "2i", 0.0003, 0.0449, 0.7731], ["S", "2i", 0.0033, 0.3647, 0.7645], ["S", "2i", 0.0073, 0.6999, 0.7829], ["S", "2i", 0.1851, 0.7059, 0.4235], ["S", "2i", 0.1913, 0.3545, 0.4294], ["S", "2i", 0.2022, 0.034, 0.4262], ["S", "2i", 0.2069, 0.4446, 0.9722], ["S", "2i", 0.2051, 0.7664, 0.9676], ["S", "2i", 0.2153, 0.095, 0.9702], ["S", "2i", 0.3849, 0.1036, 0.6236], ["S", "2i", 0.3915, 0.7537, 0.6278], ["S", "2i", 0.3957, 0.4348, 0.6345], ["S", "2i", 0.4062, 0.1716, 0.1653], ["S", "2i", 0.4156, 0.8396, 0.1711], ["S", "2i", 0.4161, 0.494, 0.1792]], "relaxed_in": "r²SCAN", "starting_structure": "a calculated one from the Materials Project"}, "ground_state": {"method": "r²SCAN", "program": "dft", "energy_above_hull_meV_per_atom": 31}, "notes_on_the_results": {"notes": ["By their coarse meshes of k-points, the list's energies can be several meV off.", "The magnetic order is undecided, since the lowest states are too close to rank with confidence. One of them has a net moment of 30.0 μB per formula unit, and the values are for another.", "This is the lowest state found from 50 collinear starts. The list's distances and energies, per Cr, are from rougher runs with fewer k-points, on the structure relaxed from parallel spins. With the two compared states relaxed and with the full k-points, the best other state (spins opposed in none of the Cr2–Cr7 pairs at 2.99 Å, all of Cr10–Cr3 at 3.00 Å, all of Cr3–Cr6 at 3.01 Å, all of Cr6–Cr9 at 3.38 Å, none of Cr1–Cr2 at 3.41 Å, none of Cr6–Cr7 at 4.34 Å, all of Cr3–Cr8 at 4.35 Å and none of Cr1–Cr7 at 4.42 Å) lies 2.7 meV per Cr higher. The list leaves out further states, from +11.0 up.", "It is a half-metal, with its gap in the minority spin."]}}